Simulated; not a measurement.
{"material": "amorphous Ge₃₂Te₆₀Se₈", "nominal_atomic_percent": {"Ge": 32.0, "Se": 8.0, "Te": 60.0}, "how_its_cells_were_made": "A learned potential (a NEP) cooled 6 melts of about 100 atoms (starting temperature 1200 K) at 0.7 K/ps, under 0.3 GPa, and another, PET-MAD, annealed them. VASP, in r²SCAN+rVV10 without spin, then relaxed each glass's atoms and volume at 0 K. The melts were cooled under a load, which was chosen to bring six trial glasses near their measured densities. So fast a quench leaves more disorder than a real glass has, and the composition may really crystallise or unmix.", "cell": "Number 6 of 6. One cell's values scatter about the glass's.", "atoms_in_the_cell": {"Ge": 32, "Se": 8, "Te": 60}, "structure": {"method": "A learned potential's quench, last relaxed in r²SCAN+rVV10 by our DFT code.", "cubic_cell_side_angstrom": 14.923, "positions_angstrom": {"Ge": [[0.89, 0.06, 1.1], [6.89, 13.01, 0.31], [12.5, 9.39, 1.99], [0.58, 2.98, 14.03], [14.88, 11.82, 3.89], [5.42, 1.19, 1.5], [10.48, 11.04, 14.42], [5.75, 1.2, 7.55], [3.42, 13.83, 3.37], [7.94, 12.64, 12.69], [3.54, 3.73, 1.02], [13.24, 7.52, 8.26], [5.27, 9.49, 14.12], [13.5, 11.18, 7.36], [8.09, 9.53, 2.11], [8.42, 6.61, 7.17], [0.61, 5.52, 5.56], [4.6, 5.64, 12.95], [7.16, 8.05, 5.58], [5.35, 4.85, 9.65], [5.14, 14.54, 9.48], [8.55, 4.95, 3.96], [14.11, 11.08, 9.76], [4.89, 13.05, 6.33], [9.18, 2.14, 2.42], [12.5, 1.03, 0.95], [2.57, 11.51, 12.64], [9.3, 14.24, 9.32], [12.79, 4.23, 10.59], [1.14, 1.31, 10.37], [9.13, 7.52, 14.47], [12.65, 0.24, 8.32]], "Se": [[9.91, 4.39, 2.04], [2.9, 2.45, 14.03], [9.14, 9.53, 13.14], [10.37, 13.11, 13.28], [11.81, 5.69, 8.76], [4.08, 11.73, 4.55], [9.47, 11.61, 1.57], [6.82, 6.61, 3.66]], "Te": [[9.29, 7.41, 9.46], [3.47, 0.29, 6.47], [2.95, 5.77, 4.36], [1.29, 3.85, 9.89], [12.96, 8.8, 10.57], [12.12, 9.12, 6.53], [0.26, 14.73, 8.4], [6.93, 14.31, 2.69], [0.92, 5.54, 13.5], [0.83, 2.98, 5.99], [4.55, 12.01, 8.71], [1.87, 5.75, 1.3], [14.28, 2.95, 1.46], [6.91, 8.91, 9.54], [6.16, 3.78, 11.85], [4.87, 14.61, 14.32], [1.78, 10.31, 10.08], [0.91, 11.34, 6.29], [1.26, 10.56, 2.02], [0.83, 7.06, 7.71], [10.31, 5.68, 5.68], [6.15, 3.61, 0.69], [6.99, 4.5, 7.6], [11.74, 13.11, 6.96], [12.34, 5.7, 12.88], [9.55, 5.52, 12.86], [4.33, 7.02, 10.63], [14.59, 7.99, 2.71], [11.09, 0.51, 3.1], [3.48, 3.67, 8.25], [10.48, 7.7, 1.95], [11.0, 2.39, 14.21], [7.31, 14.88, 11.23], [8.3, 10.21, 4.7], [13.31, 2.16, 4.93], [6.47, 7.14, 14.66], [0.59, 8.27, 11.69], [10.37, 2.97, 10.26], [4.86, 8.49, 6.74], [8.68, 1.17, 14.91], [2.71, 9.03, 13.91], [3.26, 0.11, 11.28], [12.28, 11.51, 3.59], [3.36, 1.96, 2.96], [9.61, 11.77, 10.49], [7.25, 14.13, 6.36], [2.65, 12.81, 0.83], [5.31, 11.23, 12.12], [11.46, 0.37, 10.74], [0.69, 14.33, 3.79], [13.34, 12.69, 11.55], [5.61, 10.91, 1.34], [7.62, 2.55, 4.47], [12.93, 10.13, 14.45], [13.49, 5.71, 3.97], [14.56, 1.07, 12.52], [8.12, 11.09, 8.26], [3.36, 8.49, 4.41], [13.55, 13.69, 0.35], [11.69, 2.39, 7.19]]}}, "density": {"method": "The volume that VASP's r²SCAN+rVV10 gave after the learned potential's quench.", "known_error": "It was about 4% under the measured density in 32 chalcogenide glasses and films.", "g_per_cm3": 5.3}, "thermal_conductivity": {"method": "Calculated by the harmonic theory of Allen and Feldman, in r²SCAN+rVV10 without spin, by our plane-wave PAW DFT code. That relaxed the cell's atoms again at its volume, to 0.003 eV/Å, and found its force constants by perturbation theory, at 300 eV and Γ. They were interpolated to 4×4×4 wavevectors. The long-ranged forces of the Born charges are left out in this cell, where the filled and empty levels at that k-point, which may be a defect's, lie within 0.5 eV, and the levels there are smeared by 0.05 eV. A mode's diffusivity sums its couplings to the others by the heat flux, and we gave that sum's delta function a Gaussian's standard deviation of 0.29 meV, which is four spacings of the lower half of the modes. The modes have Bose–Einstein statistics, and the structure is frozen at every temperature. Anharmonicity, the long free paths of sound waves, any electrons' heat and a film's interfaces are left out.", "known_error": "It usually reads low, and it failed its check on changes. For about 35 chalcogenide glasses and films at room temperature, it gave a median of about 0.75 of the measured value, and 0.6 to 1.15 for eight in ten. Most bulk selenides read about 0.7, as did Ge₂Sb₂Te₅, the best-measured film, while one laboratory's films and two Te-rich glasses mostly read high. It followed the changes among bulk Ge–Ga–Se glasses, but among like tellurides it did worse than assuming none. Other temperatures are unchecked, and many such glasses soften or crystallise below 600 K.", "at_300_k_w_per_m_k": 0.131, "along_x_y_and_z_at_300_k_w_per_m_k": [0.129, 0.132, 0.131], "by_temperature_w_per_m_k": {"100 K": 0.123, "150 K": 0.128, "200 K": 0.129, "250 K": 0.13, "300 K": 0.131, "400 K": 0.131, "500 K": 0.131, "600 K": 0.131}}, "run_times": ["r²SCAN+rVV10 relaxation, perturbation theory and Allen–Feldman sums in our DFT code (100 atoms): 2,771 s on 16 vCPUs (AMD EPYC)."]}